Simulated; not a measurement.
{"formula": "Ti4MoIn3", "space_group": "P4/mmm", "property": "magnetic ground state among collinear orders", "method": {"name": "r²SCAN", "program": "dft", "known_error": "On metals with no moment on V to Ni or in an f shell in our tests, it told rightly whether a magnet has a net moment or is an antiferromagnet in 4 of 7, gave moments to 7 of 18 that have no magnetic order, and made weak magnets' moments several times too large. Its competing phases and elements may have used any of our builds. Put on one zero, their energies agreed within 0.13 meV per atom in nine of ten, but about one magnetic run in fifty ended in another state."}, "notes": ["The moments are spins alone, and a site's is that within a sphere whose radius is about 0.4 of its atom's shortest bond.", "A label such as Ti1 counts that element's sites, in the structure's order."], "caution": "Some of these results are doubtful; see the notes after them.", "structure": {"cell": {"a": 3.214, "c": 14.18}, "sites": [["Ti", "2g", 0, 0, 0.0991], ["Ti", "2g", 0, 0, 0.3651], ["Mo", "1c", 0.5, 0.5, 0], ["In", "1d", 0.5, 0.5, 0.5], ["In", "2h", 0.5, 0.5, 0.2321]], "relaxed_in": "r²SCAN", "starting_structure": "a calculated one from the Alexandria database"}, "values": {"magnetic_order": "antiferromagnetic", "kind_of_order_is_decided_in_this_method": true, "net_moment_μB_per_formula_unit": 0.0, "site_moments_μB": {"Ti1": [0.14, -0.14], "Ti2": [0.45, -0.45]}, "list_of_orders": [{"order": "the ground state's order (spins opposed in all of the Ti2–Ti2 pairs at 3.21 Å, none at 3.83 Å and none at 10.35 Å)", "energy_meV_per_magnetic_atom": -4.0}, {"order": "parallel spins (0.3 μB on only half of the Ti)", "energy_meV_per_magnetic_atom": -0.1}, {"order": "parallel spins (0.2 μB on only half of the Ti)", "energy_meV_per_magnetic_atom": 0.0}, {"order": "parallel spins (0.1 μB on Ti)", "energy_meV_per_magnetic_atom": 0}]}, "ground_state": {"method": "r²SCAN", "program": "dft", "energy_above_hull_meV_per_atom": 40}, "notes_on_the_results": {"notes": ["By their coarse meshes of k-points, the list's energies can be several meV off.", "Spins are opposed in all of the Ti2–Ti2 pairs at 3.21 Å and in none at 3.83 Å. The spins form alternating (110) layers, 2.3 Å apart. Only some starts reach its moments, and DFT often gives such a metal moments that the real one lacks, so this one's may not be real.", "This is the lowest state found from 13 collinear starts. The list's distances and energies, per magnetic atom, are from rougher runs with fewer k-points, on the structure relaxed from parallel spins. With the full k-points, and relaxed only where that promised a gain, this state lies 4.1 meV per magnetic atom below the state that is the list's zero. Relaxing this order promised next to no gain, so its structure is the one to which the parallel start relaxed. The list leaves out further states, from +0.1 up. The atoms that count as magnetic here are half of the Ti."]}}